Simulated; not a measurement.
{"formula": "Ba3Ti2O7", "space_group": "Fmm2", "property": "point defect", "of": {"defect": "Yb on Ba's site", "site_is_one_of": [["Ba", "4a", 0, 0, 0], ["Ba", "8c", 0, 0.1835, 0.0014]]}, "method": {"name": "r²SCAN supercell at one k-point, searched from several starting structures in PBEsol, corrected for its size, and set against HSE06's band edges", "program": "VASP 6.6.1, with our DFT code for the band edges and the permittivity, and pydefect 0.10.1 for the correction", "known_error": "Levels of a 4f shell weren't checked against measurement, but in r²SCAN Eu's lay 1.1 and 2.9 eV nearer the valence band, in two crystals, than an empirical model of spectra puts them; formation energies were 0.5 eV off for Schottky and Frenkel pairs, nearly all in halides, and a like calculation of neutral oxygen vacancies was 0.8 eV off."}, "notes": ["Charges from +2 to −2 were calculated, in a supercell of 108 atoms whose images lie 12.1 Å apart. There, at one mean-value k-point, away from Γ, VASP relaxed 15 defect structures with PBEsol, and then, with r²SCAN, the best at each charge that the defect held. A relaxation stops, often at its first step in the second functional, once it is predicted to gain under 4 meV more in the first or 8 meV in the second, and that gain is counted. One that runs out of steps may have up to 50 meV left. The size correction (after Kumagai and Oba) uses a static permittivity of 27 to 50 by axis.", "An electron that might trap itself beside it wasn't sought. Places off the site weren't searched at a charge of 0, and so small an ion may lie lower at one. Only the nearest neighbours are listed, so longer bonds may be left out.", "The remaining notes are on the crystal's structure and ground state.", "The gap in r²SCAN is typically 20 to 30% too narrow, by our tests."], "caution": "Some of these results are doubtful; see the notes after them.", "values": {"stable_charges": null, "transition_levels": null, "formation_energy_with_fermi_level_at_valence_band_top_eV": null, "formation_energy_with_fermi_level_in_mid_gap_eV": null}, "structure": {"cell": {"a": 5.697, "b": 21.234, "c": 5.714}, "sites": [["Ba", "4a", 0, 0, 0], ["Ba", "8c", 0, 0.1835, 0.0014], ["Ti", "8c", 0, 0.095, 0.4882], ["O", "4a", 0, 0, 0.5147], ["O", "8c", 0, 0.1861, 0.5142], ["O", "16e", 0.245, 0.0945, 0.2659]], "relaxed_in": "r²SCAN", "starting_structure": "a calculated one from the Materials Project"}, "ground_state": {"method": "r²SCAN", "program": "our DFT code", "energy_above_hull_meV_per_atom": 5, "magnetic_order": "none"}, "notes_on_the_results": {"notes": ["The band edges are HSE06's, by our DFT code, 3.9 eV apart. Aligned by the mean electrostatic potential, HSE06's valence-band top lies 0.72 eV below r²SCAN's, and its conduction-band bottom 0.43 eV above r²SCAN's, whose gap is 2.72 eV with the supercell's settings. Unless it is said below, a deep level stays put while those edges move, so its depth changes by that edge's shift.", "The defect's levels aren't settled, since at a charge of +2, +1, 0, −1 and −2 a run didn't finish or didn't settle.", "The study goes on without counting those runs of the defect, so none of the numbers below is settled. That leaves no calculated state at a charge of +2, 0, −1 and −2, though one there may be stable. It may lie far lower, so any formation energy below may be far too high, and any charge beyond those that were calculated is a guess. As the Fermi level rises through the gap, the defect's charge goes from +1 to 0. (+1/0) isn't settled: at a charge of 0, a state that holds its electron may be missing. It isn't known whether the defect can turn negative.", "At a charge of +1, with one unpaired electron and 84% of the atoms' spin on one Yb, it has 8 O at 2.24 to 2.93 Å, where Ba had 12 O at 2.77 to 2.94 Å (of which 4 O are now 3.22 to 3.39 Å away), and lies 0.5 Å off the site.", "Formation energy, not settled: −0.09 eV with the Fermi level in mid-gap (−2.02 eV at the valence-band top and 1.83 eV or less at the conduction-band bottom), under the conditions of growth that favour the defect most, with chemical potentials, counted from the elements at 0 K, of −0.99 eV for Yb and −0.55 eV for Ba, in equilibrium with solid Ba₂TiO₄ from the Materials Project and solid YbTiO₃ from the Materials Project. Where the energy is below zero, the defect would form until it had moved the Fermi level. These energies put the crystal 5 meV per atom above its competing phases of other formulas, which is within the functional's error, so it is taken as level with them, which narrows the chemical potentials' range or fixes them.", "At a charge of +2, +1, 0, −1 and −2 at least one starting structure didn't settle, or rearranged the whole cell, and is left out. It didn't settle on every site, so a lower one may have been missed. Where Yb has a partly filled d or f shell, its levels are less sure, since r²SCAN misplaces such a shell. Spin–orbit coupling is left out, though it is strong in the f shell of Yb."]}, "run_times": {"this_property": ["Our DFT code, r²SCAN single point (12 atoms, 64 k-points): 15 s on 4 vCPUs (Intel Xeon Platinum 8375C).", "Our DFT code, HSE06 single point with band energies (12 atoms, 64 k-points, bands at 2 k-points): 19 min on 16 vCPUs (AMD EPYC).", "Our DFT code, r²SCAN single point with band energies (12 atoms, 135 k-points, bands at 4 k-points): 16 s on 4 vCPUs (AMD EPYC).", "Our DFT code, r²SCAN DFPT Γ-point phonons, permittivity and Born charges with their ground state (12 atoms, 96 k-points, further k-points of its own for the field's response): 36 s on 16 vCPUs (AMD EPYC).", "pydefect, finite-size charge corrections, 7 runs: 2 to 3 s each on 4 vCPUs, summing to 18 s.", "Its runs, timed or not, include those on the perfect crystal, and any on an element, but not those behind its hull of competing phases."]}}